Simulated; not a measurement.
{"formula": "BaTiNiP2", "space_group": "I-4m2", "property": "spin–orbit splittings at the band edges", "method": {"name": "r²SCAN with spin–orbit coupling", "program": "dft", "known_error": "In our tests on 11 semiconductors with no atom heavier than tellurium, r²SCAN's split-off energies were typically 5% under the measured ones (in Carrier and Wei, arXiv:cond-mat/0403409), while its gaps are usually too narrow, and its spin splittings have had only one test against measurement (Sakano et al., arXiv:1205.3005)."}, "notes": ["The bands, and so the gap, were made self-consistent with spin–orbit coupling, with no atom moved."], "caution": "The crystal's structure or ground state is in some doubt; see the notes after the results.", "values": {"r²SCAN_gap_without_the_coupling_eV": 0.06, "r²SCAN_gap_with_the_coupling_eV": 0.0}, "structure": {"cell": {"a": 3.934, "c": 13.05}, "sites": [["Ba", "2a", 0, 0, 0], ["Ti", "2c", 0, 0.5, 0.25], ["Ni", "2d", 0, 0.5, 0.75], ["P", "4e", 0, 0, 0.3516]], "relaxed_in": "r²SCAN", "starting_structure": "a calculated one from the Alexandria database"}, "ground_state": {"method": "r²SCAN", "program": "dft", "energy_above_hull_meV_per_atom": 8, "magnetic_order": "none"}, "notes_on_the_results": {"notes": ["With the coupling any gap is under 0.05 eV in this functional, so there are no band edges to tell of.", "HSE06 with the coupling keeps a gap, of 0.30 eV.", "The remaining notes are on the crystal's structure and ground state.", "In r²SCAN, a gap as narrow as this crystal's is often half the real one, or less."]}, "run_times": {"this_property": ["r²SCAN+SOC single point with band energies (5 atoms, 288 k-points, with a search for the band edges over many further k-points): 12 s on 16 vCPUs (AMD EPYC)."]}}